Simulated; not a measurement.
{"material": "HfO2 with La on 3.12% of the cation sites and Nb on 3.12% of the cation sites, stress-free", "series": ["Fluorite oxides with 1 La on cation sites and 1 Nb on cation sites, in a cell of 32 formula units, stress-free: the host changes", "HfO2 with 1 X on cation sites and 1 Nb on cation sites, in a cell of 32 formula units, stress-free: the element X changes", "HfO2 with 1 La on cation sites and 1 X on cation sites, in a cell of 32 formula units, stress-free: the element X changes", "HfO2 with n La on cation sites and n Nb on cation sites, in a cell of 32 formula units, stress-free: the number n changes"], "method": "Plane-wave PAW DFT in our DFT code, with static nuclei, in a neutral periodic cell of 32 formula units, Hf30LaNbO64. Structures were searched with the learned potential PET-MAD, which also proposed the steps, and relaxed on r²SCAN+rVV10's forces at the k-point (¼, ¼, ¼). Values in r²SCAN, PBEsol and LDA are each relaxed again in that functional, on its own lattice, and HSE06's are single points on the r²SCAN+rVV10 structures. Energies, gaps and charges are taken on four k-points that include Γ, after a search for lower electronic states, which also tries spin in the main method, and in the others if the gap is narrow. A gap is between the last filled and the first empty level there, a defect's included. The smooth cutoff is centred at 570 eV, or 510 eV in HSE06. The cell's edges are free and its angles held. The polar phase's long axis is a, its polar and spacer layers alternate along b, and its polar axis is c. Space groups are those of the pure oxides. The starting state was tested for a plateau by relaxing its atoms further, towards 0.001 eV/Å, and then its cell if they moved, and any fall of over 0.5 meV per formula unit was kept. The reversed states and any minimum on a route weren't tested so. The cations are in one fixed quasi-random arrangement. Coordinations are Hoppe's effective ones, with their weighted bond lengths. The dopants' and vacancies' sites aren't searched again in the reversed state, so it can differ in energy. Uniform reversal is a climbing elastic band on which the rows of anions along c are held in step, as is the ions' net shift along a and b. The atoms are otherwise free. A barrier is its top over the starting state. That top wasn't tested for a second unstable direction, so a lower way may lie beside it. The polarisation is half the charge that a reversal moves along c, by Berry phases. Those phases, and the images' and the reversed state's energies, are at (¼, ¼, ¼). The steepest slope is the field along c at which the band's own path would run downhill throughout. Nothing is relaxed in a field, so it only estimates the intrinsic coercive field. Real films switch by nuclei and moving walls, at lower fields. The free path holds no atoms, and its barrier depends on the cell's size. It was searched with PET-MAD, on which its way between the saddles rests. The other methods have only the saddle that is highest in the main one.", "known_errors": ["The checks against measurements give mean differences, for r²SCAN+rVV10 unless another method is named. Our marks were set beforehand. A value's is in brackets, and changes between compositions or stresses have to be within 50% of their size, with 80% going the right way.", "The polarisation by the tetragonal route, against spontaneous ones inferred from Y-doped HfO2 films: 12% off on 3 values (mark 20%). This met our marks.", "That polarisation, against √3 times the remanent one of (111) HfO2 films with Ce, Y or Zr: 2.1 times as large on 5 values (mark 20%); the changes are 46% off; 2 of 2 go the right way. This missed our marks. A remanent value counts only the part of a film that is polar and switches.", "The steepest slope of a uniform reversal's energy against its polarisation, on the route where it's least, against the coercive fields along c of (111) HfO2 films with Ce, Y or Zr: 7.7 times as large on 5 values (mark 50%). This missed our marks. Films switch by nuclei and moving walls.", "Barriers have no measured values. Other dopants weren't checked, nor the effects of vacancies or strain.", "VASP's r²SCAN+rVV10 differs by 4% on 22 barriers (of 74 meV per formula unit on average).", "In undoped crystals, on 24 barriers (of 106 meV per formula unit on average), the differences from the RPA are 5% for r²SCAN+rVV10, 7% for r²SCAN, 5% for PBEsol, 9% for LDA and 12% for HSE06.", "The free path is searched twice, the second time harder, and the lower sound one is kept. ", "Our DFT code warns that the Berry phases' mesh is coarse, but 2×2×4 k-points changed 15 polarisations by 0.3% at most.", "Another quasi-random arrangement of the dopants changed 48 uniform barriers by 11% on average, and 37 meV per formula unit at most."], "starting_state": {"r²SCAN+rVV10": {"a_b_c_A": [5.246, 5.037, 5.062], "volume_per_cation_site_A3": 33.44, "by_element": {"La": {"coordination": 6.8, "bond_A": 2.36, "bader_charge_e": 2.15}, "Hf": {"coordination": 6.7, "bond_A": 2.132, "bader_charge_e": 2.73}, "Nb": {"coordination": 6.4, "bond_A": 2.046, "bader_charge_e": 2.88}, "O": {"coordination": 3.4, "bond_A": 2.13, "bader_charge_e": -1.36}}, "mean_anion_shifts_from_fluorite_A": {"tetragonal_along_a": 0.353, "polar_along_c": 0.285, "antipolar_along_c": 0.284}}, "gap_eV": {"r²SCAN+rVV10": 3.49, "HSE06": 4.59}}, "uniform_reversal": {"by the tetragonal structure": {"motion": "The threefold oxygens go back through their fluorite sites, and the same layers end polar.", "barrier_meV_per_formula_unit": {"r²SCAN+rVV10": 72.1, "r²SCAN": 72.4, "PBEsol": 66.9, "LDA": 67.3, "HSE06": 65.2}, "polarisation_uC_per_cm2": {"r²SCAN+rVV10": 53.3, "r²SCAN": 51.0, "PBEsol": 53.5, "LDA": 56.1}, "steepest_slope_as_a_field_there_and_back_MV_per_cm": {"r²SCAN+rVV10": [17.1, 16.4], "r²SCAN": [18.6, 14.7], "PBEsol": [16.0, 15.4], "LDA": [16.9, 16.7]}, "reversed_state's_energy_meV_per_formula_unit": {"r²SCAN+rVV10": -3.9, "r²SCAN": -3.7, "PBEsol": -3.5, "LDA": -3.7}, "r²SCAN+rVV10": {"tetragonal_minimum": "yes", "anions'_mean_travel_against_the_cations_A": 0.571, "effective_charge_of_an_anion_over_that_travel_e": -1.95, "images": {"charge_switched_uC_per_cm2": [0.0, 7.3, 14.4, 22.9, 34.4, 41.1, 52.8, 69.8, 77.2, 84.9, 92.1, 99.3, 106.6], "energy_meV_per_formula_unit": [0.0, 9.2, 31.7, 59.3, 72.1, 69.4, 65.4, 69.6, 65.6, 50.7, 27.0, 5.3, -3.9], "largest_force_left_eV_per_A": 0.03}}, "top": {"r²SCAN+rVV10": {"a_b_c_A": [5.226, 5.069, 5.07], "volume_per_cation_site_A3": 33.58, "by_element": {"La": {"coordination": 7.7, "bond_A": 2.393, "bader_charge_e": 2.15}, "Hf": {"coordination": 6.3, "bond_A": 2.124, "bader_charge_e": 2.73}, "Nb": {"coordination": 4.6, "bond_A": 1.94, "bader_charge_e": 2.85}, "O": {"coordination": 3.1, "bond_A": 2.121, "bader_charge_e": -1.36}}, "mean_anion_shifts_from_fluorite_A": {"tetragonal_along_a": 0.296, "polar_along_c": 0.092, "antipolar_along_c": 0.061}}, "gap_eV": {"r²SCAN+rVV10": 3.81, "HSE06": 4.93}}}, "with the layers changing roles": {"motion": "The spacer layers turn polar as the polar ones turn into spacers. Halfway is the Pbcn structure, or the tetragonal one where the antipolar shift vanishes.", "barrier_meV_per_formula_unit": {"r²SCAN+rVV10": 79.6, "r²SCAN": 53.4, "PBEsol": 77.5, "LDA": 121.2, "HSE06": 40.8}, "HSE06_along_the_band": {"about": "The r²SCAN+rVV10 top is image 8, where the start is 0. HSE06 was run on each inner image whose r²SCAN+rVV10 energy over the start is positive and exceeds 80% of HSE06's at that top, and its highest counts as its top. Its own path wasn't relaxed.", "energy_by_image_meV_per_formula_unit": {"2": 25.7, "3": 35.1, "4": 29.4, "5": 7.2, "6": -9.8, "7": 11.8, "8": 36.8, "9": 40.8, "10": 28.7}}, "another_way": "In r²SCAN+rVV10 this band keeps an antipolar shift halfway, as the Pbcn structure does. A second band to the same state, begun by the tetragonal structure, has a barrier of 74.0 meV per formula unit. So this route's other values aren't for the lowest way to that state.", "polarisation_uC_per_cm2": {"r²SCAN+rVV10": 53.4, "r²SCAN": 51.1, "PBEsol": 53.5, "LDA": 56.1}, "steepest_slope_as_a_field_there_and_back_MV_per_cm": {"r²SCAN+rVV10": [14.5, 15.3], "r²SCAN": [16.3, 13.4], "PBEsol": [13.9, 14.9], "LDA": [19.1, 19.6]}, "reversed_state's_energy_meV_per_formula_unit": {"r²SCAN+rVV10": 0.6, "r²SCAN": 0.9, "PBEsol": 0.5, "LDA": 0.2}, "antipolar_shift_near_halfway_A": {"r²SCAN+rVV10": 0.39, "r²SCAN": 0.4, "PBEsol": 0.39, "LDA": 0.38}, "r²SCAN+rVV10": {"anions'_mean_travel_against_the_cations_A": 0.571, "effective_charge_of_an_anion_over_that_travel_e": -1.95, "images": {"charge_switched_uC_per_cm2": [0.0, 10.1, 21.1, 30.9, 38.9, 47.9, 53.3, 58.9, 68.5, 76.9, 85.9, 96.5, 106.7], "energy_meV_per_formula_unit": [0.0, 14.6, 46.9, 69.1, 75.2, 67.2, 59.5, 70.0, 79.6, 71.5, 48.0, 15.3, 0.6], "largest_force_left_eV_per_A": 0.03}}, "top": {"r²SCAN+rVV10": {"a_b_c_A": [5.518, 5.011, 5.129], "volume_per_cation_site_A3": 35.46, "by_element": {"La": {"coordination": 6.5, "bond_A": 2.369, "bader_charge_e": 2.16}, "Hf": {"coordination": 5.8, "bond_A": 2.088, "bader_charge_e": 2.73}, "Nb": {"coordination": 5.5, "bond_A": 1.985}, "O": {"bond_A": 2.087, "bader_charge_e": -1.36}}, "mean_anion_shifts_from_fluorite_A": {"tetragonal_along_a": 0.477, "polar_along_c": -0.093, "antipolar_along_c": 0.31}}, "gap_eV": {"r²SCAN+rVV10": 3.88, "HSE06": 4.99}}}, "across the cation planes": {"motion": "The threefold oxygens go on through a plane of cations, by the Pbcm structure. That moves charge the opposite way to the other two routes.", "barrier_meV_per_formula_unit": {"r²SCAN+rVV10": 158.3, "r²SCAN": 171.5, "PBEsol": 158.9, "LDA": 154.7, "HSE06": 187.7}, "polarisation_uC_per_cm2": {"r²SCAN+rVV10": 67.9, "r²SCAN": 69.5, "PBEsol": 67.9, "LDA": 67.4}, "steepest_slope_as_a_field_there_and_back_MV_per_cm": {"r²SCAN+rVV10": [17.8, 18.2], "r²SCAN": [18.4, 19.0], "PBEsol": [18.4, 19.2], "LDA": [18.7, 20.2]}, "reversed_state's_energy_meV_per_formula_unit": {"r²SCAN+rVV10": 0.6, "r²SCAN": 0.9, "PBEsol": 0.6, "LDA": 0.3}, "r²SCAN+rVV10": {"anions'_mean_travel_against_the_cations_A": 0.694, "effective_charge_of_an_anion_over_that_travel_e": -2.04, "images": {"charge_switched_uC_per_cm2": [0.0, 7.8, 18.0, 31.9, 49.5, 69.2, 88.0, 104.0, 117.5, 128.0, 135.8], "energy_meV_per_formula_unit": [0.0, 9.6, 40.7, 91.8, 139.6, 158.1, 140.2, 93.2, 42.6, 10.4, 0.6], "largest_force_left_eV_per_A": 0.08}}, "top": {"r²SCAN+rVV10": {"a_b_c_A": [5.261, 4.979, 4.987], "volume_per_cation_site_A3": 32.66, "by_element": {"La": {"coordination": 6.9, "bond_A": 2.385, "bader_charge_e": 2.13}, "Hf": {"coordination": 6.3, "bond_A": 2.119, "bader_charge_e": 2.72}, "Nb": {"coordination": 5.7, "bond_A": 2.001, "bader_charge_e": 2.86}, "O": {"coordination": 3.1, "bond_A": 2.106, "bader_charge_e": -1.35}}, "mean_anion_shifts_from_fluorite_A": {"tetragonal_along_a": 0.374, "polar_along_c": 0.629, "antipolar_along_c": 0.628}}, "gap_eV": {"r²SCAN+rVV10": 3.67, "HSE06": 4.75}}}}, "easiest_uniform_route": {"r²SCAN+rVV10": "by the tetragonal structure or with the layers changing roles (within 2 meV)", "r²SCAN": "with the layers changing roles", "note": "r²SCAN+rVV10 counts the second band with the layers changing roles. The other methods have only the first bands."}, "lowest_free_path_found": {"search": "PET-MAD relaxed 14 paths, towards 3 reversed states. The one that was kept, by its r²SCAN+rVV10 top, began as the route across the cation planes, taken by single rows of oxygen. It has 6 high summits in PET-MAD, of which r²SCAN+rVV10 refined 1. No path began from the second, lower band with the layers changing roles, which might have led to a lower one.", "barrier_meV_per_formula_unit": {"r²SCAN+rVV10": 58.4, "PBEsol": 57.5, "LDA": 57.7}, "PET-MAD": {"deepest_well_on_the_way_under_both_polar_states_meV_per_formula_unit": 11}, "r²SCAN+rVV10": {"barrier_eV_per_cell": 1.87, "barrier_over_the_lowest_uniform_one": 0.81, "rows_of_oxygen_at_the_top": {"under a fifth of the way": 5, "on their way": 3, "over four fifths of the way": 0}}, "top": {"r²SCAN+rVV10": {"a_b_c_A": [5.236, 5.008, 5.066], "volume_per_cation_site_A3": 33.21, "by_element": {"La": {"coordination": 6.9, "bond_A": 2.364, "bader_charge_e": 2.15}, "Hf": {"coordination": 6.6, "bond_A": 2.13, "bader_charge_e": 2.73}, "Nb": {"coordination": 6.4, "bond_A": 2.04, "bader_charge_e": 2.87}, "O": {"coordination": 3.3, "bond_A": 2.125, "bader_charge_e": -1.36}}, "mean_anion_shifts_from_fluorite_A": {"tetragonal_along_a": 0.346, "polar_along_c": 0.456, "antipolar_along_c": 0.459}}, "gap_eV": {"r²SCAN+rVV10": 3.53, "HSE06": 4.64}}}, "changes": {"from": "HfO2, stress-free", "the barrier to uniform reversal by the tetragonal structure, in meV per formula unit": {"r²SCAN+rVV10": -13.5, "r²SCAN": -12.2, "PBEsol": -12.9, "LDA": -11.6, "HSE06": -15.0, "methods_agree_on_the_sign": "yes"}, "the barrier to uniform reversal with the layers changing roles, in meV per formula unit": {"r²SCAN+rVV10": -13.2, "r²SCAN": -12.1, "PBEsol": -12.8, "LDA": -13.4, "HSE06": -11.2, "methods_agree_on_the_sign": "yes"}, "the barrier to uniform reversal across the cation planes, in meV per formula unit": {"r²SCAN+rVV10": -9.4, "r²SCAN": -10.5, "PBEsol": -11.6, "LDA": -11.5, "HSE06": -12.4, "methods_agree_on_the_sign": "yes"}, "the barrier on the lowest free path found, in meV per formula unit": {"r²SCAN+rVV10": -2.5, "PBEsol": -2.5, "LDA": -2.0, "methods_agree_on_the_sign": "too close to tell"}, "the polarisation that reverses by the tetragonal structure, in μC/cm²": {"r²SCAN+rVV10": -0.6, "r²SCAN": -1.2, "PBEsol": -0.9, "LDA": -0.8, "methods_agree_on_the_sign": "yes"}, "the polarisation that reverses across the cation planes, in μC/cm²": {"r²SCAN+rVV10": -0.3, "r²SCAN": 0.2, "PBEsol": 0.2, "LDA": 0.0, "methods_agree_on_the_sign": "too close to tell"}}, "r²SCAN+rVV10_structure_at_the_top_by_the_tetragonal_structure": {"cell_A": [[10.453, 0.0, 0.0], [0.0, 10.137, 0.0], [0.0, 0.0, 10.14]], "fractional_positions": {"La": "0.0025 0.9977 0.0158", "Hf": "0.0024 0.0045 0.5157; 0.9919 0.2499 0.2656; 0.9989 0.2518 0.7632; 0.0003 0.4991 0.0172; 0.9982 0.5069 0.5199; 0.9946 0.7477 0.2688; 0.0067 0.7490 0.7684; 0.2467 0.0007 0.2637; 0.2458 0.0026 0.7578; 0.2567 0.2428 0.0071; 0.2555 0.2460 0.5101; 0.2462 0.4973 0.7620; 0.2611 0.7473 0.0147; 0.2540 0.7459 0.5102; 0.5038 0.0018 0.0123; 0.5063 0.9993 0.5100; 0.4990 0.2470 0.2624; 0.4963 0.2452 0.7606; 0.5085 0.5047 0.0070; 0.5097 0.4969 0.5105; 0.4991 0.7503 0.2579; 0.4901 0.7458 0.7566; 0.7439 0.0066 0.2612; 0.7446 0.0010 0.7644; 0.7533 0.2504 0.0117; 0.7591 0.2499 0.5179; 0.7440 0.5059 0.2630; 0.7454 0.5081 0.7637; 0.7533 0.7517 0.0103; 0.7552 0.7560 0.5159", "Nb": "0.2449 0.4958 0.2610", "O": "0.1519 0.1347 0.1476; 0.1000 0.1406 0.3938; 0.1510 0.1284 0.6348; 0.1188 0.1440 0.8809; 0.0886 0.3847 0.1589; 0.1646 0.3948 0.3999; 0.0954 0.3839 0.6481; 0.1603 0.3915 0.9072; 0.1591 0.6174 0.1489; 0.0968 0.6397 0.4027; 0.1504 0.6318 0.6479; 0.0997 0.6347 0.9043; 0.1138 0.8627 0.1643; 0.1628 0.8966 0.4151; 0.0902 0.8881 0.6566; 0.1645 0.8738 0.8924; 0.3975 0.1292 0.1372; 0.3537 0.1146 0.3915; 0.3995 0.1154 0.6396; 0.3563 0.1097 0.8910; 0.3349 0.3740 0.1560; 0.4097 0.3609 0.4040; 0.3428 0.3606 0.6549; 0.4100 0.3586 0.9069; 0.4036 0.6264 0.1307; 0.3414 0.6134 0.3771; 0.3983 0.6168 0.6286; 0.3530 0.6147 0.8838; 0.3531 0.8752 0.1500; 0.4093 0.8562 0.4058; 0.3415 0.8607 0.6545; 0.4120 0.8554 0.9073; 0.6431 0.1318 0.1374; 0.6014 0.1267 0.3861; 0.6487 0.1291 0.6375; 0.6009 0.1345 0.8898; 0.5867 0.3878 0.1534; 0.6606 0.3809 0.4015; 0.5946 0.3824 0.6527; 0.6591 0.3901 0.9033; 0.6504 0.6309 0.1365; 0.5956 0.6256 0.3839; 0.6486 0.6299 0.6356; 0.6028 0.6357 0.8852; 0.5979 0.8851 0.1520; 0.6564 0.8823 0.3998; 0.5931 0.8811 0.6514; 0.6542 0.8921 0.9065; 0.8820 0.1325 0.1518; 0.8493 0.1160 0.3974; 0.9021 0.1322 0.6387; 0.8471 0.1261 0.8828; 0.8391 0.3753 0.1481; 0.9115 0.3665 0.4057; 0.8458 0.3779 0.6505; 0.9118 0.3601 0.9058; 0.9028 0.6199 0.1497; 0.8465 0.6171 0.3995; 0.8989 0.6288 0.6490; 0.8487 0.6065 0.9041; 0.8444 0.8657 0.1538; 0.9096 0.8657 0.4017; 0.8436 0.8844 0.6379; 0.8881 0.8534 0.8843"}}, "run_times": ["tighter r²SCAN+rVV10 relaxations of the phases in our DFT code, 15 runs (96 atoms): 56 to 444 s each on 8 vCPUs (AMD EPYC, Intel Xeon).", "one route's r²SCAN+rVV10 relaxations and elastic bands in our DFT code, with starts and steps from PET-MAD, 4 runs (96 atoms): 719 to 1,777 s each on 8 vCPUs (AMD EPYC).", "a search for paths with PET-MAD, and its r²SCAN+rVV10 saddles in our DFT code, 2 runs (96 atoms): 1,412 to 1,928 s each on 16 vCPUs (AMD EPYC).", "r²SCAN+rVV10 single points in our DFT code, with a search for lower electronic states and Bader charges (96 atoms): 1,303 s on 16 vCPUs (AMD EPYC).", "the phases, bands and saddle relaxed again in r²SCAN, in our DFT code, with steps from PET-MAD (96 atoms): 2,996 s on 8 vCPUs (AMD EPYC).", "tighter r²SCAN relaxations of the phases in our DFT code (96 atoms): 455 s on 8 vCPUs (AMD EPYC).", "r²SCAN single points in our DFT code, with a search for lower electronic states (96 atoms): 872 s on 16 vCPUs (AMD EPYC).", "the phases, bands and saddle relaxed again in PBEsol, in our DFT code, with steps from PET-MAD (96 atoms): 1,861 s on 8 vCPUs (AMD EPYC).", "tighter PBEsol relaxations of the phases in our DFT code (96 atoms): 1,545 s on 8 vCPUs (Intel Xeon).", "PBEsol single points in our DFT code, with a search for lower electronic states (96 atoms): 195 s on 16 vCPUs (AMD EPYC).", "the phases, bands and saddle relaxed again in LDA, in our DFT code, with steps from PET-MAD (96 atoms): 1,880 s on 8 vCPUs (AMD EPYC).", "tighter LDA relaxations of the phases in our DFT code (96 atoms): 311 s on 8 vCPUs (Intel Xeon).", "LDA single points in our DFT code, with a search for lower electronic states (96 atoms): 129 s on 16 vCPUs (AMD EPYC).", "HSE06 single points in our DFT code, with a search for lower electronic states (96 atoms): 99 s on one H200.", "r²SCAN+rVV10 single points in our DFT code, with a search for lower electronic states and Berry phases (96 atoms): 1,588 s on 16 vCPUs (AMD EPYC).", "r²SCAN single points in our DFT code, with a search for lower electronic states and Berry phases (96 atoms): 1,604 s on 16 vCPUs (AMD EPYC).", "PBEsol single points in our DFT code, with a search for lower electronic states and Berry phases (96 atoms): 511 s on 16 vCPUs (AMD EPYC).", "LDA single points in our DFT code, with a search for lower electronic states and Berry phases (96 atoms): 349 s on 16 vCPUs (AMD EPYC).", "r²SCAN+rVV10 single points in our DFT code, with a search for lower electronic states, 3 runs (96 atoms): 276 to 319 s each on 16 vCPUs (AMD EPYC, Intel Xeon).", "HSE06 single points in our DFT code, with a search for lower electronic states (96 atoms): 90 s on one H100."]}